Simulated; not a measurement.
{"formula": "La2CuSi", "space_group": "Amm2", "property": "Bader charges", "method": {"name": "r²SCAN, with Bader's analysis of the density", "program": "our DFT code", "known_error": "In our tests on over 100 crystals, our DFT code's and VASP's mean charges of an element differed by 0.01 e in the median, and by about 0.3 e at most, in perchlorates, where our DFT code's match a calculation with all the electrons."}, "notes": ["A Bader charge is not an oxidation state: in a salt it's usually smaller, and in an alloy it also counts how the atoms share the space.", "Our own script averages the atoms' charges, and gives any maximum of the density on a bond between two like atoms of a non-metal or metalloid to those atoms.", "Electrons between the atoms, as in an electride, count as an atom's unless the density has a maximum there."], "caution": "The crystal's structure or ground state is in some doubt; see the notes after the results.", "structure": {"cell": {"a": 4.224, "b": 4.313, "c": 11.311}, "sites": [["La", "2a", 0, 0, 0], ["La", "2b", 0.5, 0, 0.2852], ["Cu", "2a", 0, 0, 0.6959], ["Si", "2b", 0.5, 0, 0.58]], "relaxed_in": "r²SCAN", "starting_structure": "a calculated one from the Alexandria database"}, "values": {"mean_charges_e": {"La": 1.2, "Cu": -0.98, "Si": -1.42}, "mean_basin_volumes_Å3": {"La": 26.3, "Cu": 22.9, "Si": 27.5}}, "ground_state": {"method": "r²SCAN", "program": "our DFT code", "energy_above_hull_meV_per_atom": 38, "magnetic_order": "ferromagnetic"}, "notes_on_the_results": {"notes": ["The remaining notes are on the crystal's structure and ground state.", "DFT often gives a metal weak moments that the real one lacks, so this one's may not be real."]}, "run_times": {"this_property": ["Our DFT code, r²SCAN single point with Bader charges (4 atoms, 2,112 k-points, spin-polarised): 1.7 min on 16 vCPUs (AMD EPYC)."]}}